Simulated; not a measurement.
{"molecule": "Cr(PF3)3", "what": "The cross section and rate for the ionisation of tris(trifluorophosphine)chromium by electrons, with its polarisability, in the gas", "formula": "CrF9P3", "ligands": {"PF3": "trifluorophosphine"}, "about": "Each species is calculated as one molecule in vacuum, in its lowest form found. Molecules are chosen to fill series, and some have never been made.", "series": ["The ions of M(PF3)3, in the gas", "The ions of Cr(PF3)ₙ, in the gas"], "method": {"structure": "The lowest form found of the neutral, a quintet, from starts that the learned potential OrbMol-v2 proposed. It was relaxed in ωB97X-D3(BJ), in PySCF.", "cross_section": "The binary-encounter-Bethe (BEB) model of Kim and Rudd (Phys. Rev. A 50, 3954), a formula with no fitted constant, on the binding and kinetic energies of Hartree–Fock orbitals from PySCF 2.15.1. Those are in def2-TZVP. The level with the largest share (87%) of the orbital that ωB97X-D3(BJ)'s ion lacks is moved to ωB97M-V's vertical ionisation energy, as is any that lies above that, and the others keep Hartree–Fock's energies, which are often too deep. The rates depend strongly on those levels, so they're rougher than the peak. It's the total over all the ions that a collision gives, but leaves out excitation followed by autoionisation. Orbitals of like energies are listed together. Atoms beyond Ne have that basis uncontracted, and SBKJC core potentials, after Huo and Kim (Chem. Phys. Lett. 319, 576). Ionisation from those cores is left out.", "on_G₀W₀'s_levels": "The same sum, on ωB97X-D3(BJ)'s orbitals in that basis, with their binding energies from PySCF's G₀W₀ (density-fitted, by analytic continuation), and with no level moved. Each estimates a band of the photoelectron spectrum, without spin–orbit coupling, though beyond about 20 eV a real band often breaks up into satellites. Levels that DFT puts deeper than 40 eV only keep DFT's energies, and are marked so. A level's make-up is Löwdin's, in the free atoms' orbitals. Each spin has levels of its own, which only roughly stand for the ion's multiplets.", "dipole_and_polarisability": "ωB97M-V without its VV10 term, in PySCF, with all electrons in x2c-TZVPPall and diffuse functions. The polarisability is the electronic part alone, from the dipole in small static fields."}, "checks_against_measurements": ["On 1 measured peak cross section of a transition metal's compound, BEB on Hartree–Fock's levels is off by 0.30 Å² (2.0%), but that is too few to judge. BEB on G₀W₀'s levels is off by 9.7%.", "The rates, and the cross sections away from the peak, aren't checked.", "On 23 measured first photoelectron bands of transition metals' compounds (mostly closed shells), G₀W₀ is off by a mean of 0.25 eV (2.6%) and at most 0.7 eV, which passes the limit of 5% that was set beforehand. Their deeper levels aren't checked.", "On 16 measured polarisabilities (of hydrides, halides, three metallocenes and OsO4), ωB97M-V is off by a mean of 0.31 Å³ (3.6%), which passes the limit of 6% that was set beforehand, as do its trends. It had no case like this one, so this counts as unchecked."], "doubts": ["Some of these results are doubtful; see the notes after them."], "vertical_ionisation_energy_eV": {"ωB97M-V": 7.02, "PBE0-D3(BJ)": 7.19, "r²SCAN-D4": 7.33, "B2GP-PLYP-D3(BJ)": 7.12}, "Hartree–Fock_orbitals_[binding_eV,kinetic_eV,electrons]": [[6.4, 37.3, 1, "moved to the ionisation energy"], [8.7, 73.8, 1], [11.9, 113.3, 2], [12.6, 129.0, 2], [13.5, 45.5, 1], [14.1, 45.5, 1], [14.2, 50.8, 1], [14.3, 70.6, 1], [15.5, 47.0, 1], [16.0, 54.1, 1], [17.8, 90.0, 3], [18.2, 88.2, 3], [18.7, 90.2, 6], [19.1, 86.6, 8], [19.4, 82.0, 2], [20.2, 81.8, 8], [20.7, 70.9, 3], [21.3, 72.3, 5], [21.6, 66.9, 2], [22.1, 75.0, 8], [24.7, 62.2, 2], [25.6, 62.8, 4], [44.1, 104.7, 4], [45.1, 104.7, 8], [45.6, 93.0, 2], [46.6, 92.8, 4], [54.0, 82.0, 3], [64.9, 83.1, 3], [89.9, 45.2, 1], [98.8, 45.4, 1], [717.0, 1013.4, 18]], "BEB_cross_section_Å²": {"8 eV": 0.137, "10 eV": 0.483, "12 eV": 0.828, "15 eV": 1.5, "20 eV": 3.09, "30 eV": 8.18, "50 eV": 14.2, "70 eV": 16.8, "100 eV": 18.0, "200 eV": 16.6, "500 eV": 11.0, "1000 eV": 7.03}, "its_peak": {"eV": 112, "Å²": 18.1}, "BEB_rate_coefficient_for_Maxwellian_electrons_m³_per_s": {"kT = 2 eV": {"value": 5.3e-16, "with_the_methods'_highest_and_lowest_ionisation_energies": [4.4e-16, 5.3e-16]}, "kT = 3 eV": {"value": 2.8e-15, "with_the_methods'_highest_and_lowest_ionisation_energies": [2.5e-15, 2.8e-15]}, "kT = 5 eV": {"value": 1.5e-14, "with_the_methods'_highest_and_lowest_ionisation_energies": [1.4e-14, 1.5e-14]}, "kT = 10 eV": {"value": 8.5e-14, "with_the_methods'_highest_and_lowest_ionisation_energies": [8.3e-14, 8.5e-14]}}, "on_G₀W₀'s_levels": {"G₀W₀_levels_[binding_eV,kinetic_eV,electrons,make-up]": [[6.8, 66.6, 1, "57% Cr 3d, 24% P 3p"], [7.3, 85.1, 1, "49% Cr 3d"], [8.4, 98.2, 1, "78% Cr 3d"], [8.6, 125.5, 2, "90% Cr 3d"], [8.8, 122.3, 1, "92% Cr 3d"], [12.4, 53.5, 2, "36% F 2p, 29% P 3s"], [12.7, 53.6, 1, "36% F 2p, 29% P 3s"], [12.7, 66.8, 1, "32% F 2p, 29% Cr 3d"], [13.7, 55.5, 1, "47% F 2p, 20% P 3p"], [14.1, 60.2, 1, "47% F 2p"], [15.5, 92.8, 2, "100% F 2p"], [15.9, 91.2, 8, "99% F 2p"], [16.4, 88.9, 8, "97% F 2p"], [17.1, 81.9, 4, "98% F 2p"], [17.5, 81.9, 8, "98% F 2p"], [18.2, 65.7, 2, "78% F 2p"], [18.8, 67.5, 6, "77% F 2p"], [19.3, 74.2, 6, "82% F 2p"], [19.6, 76.5, 4, "84% F 2p"], [22.4, 63.5, 4, "58% F 2p, 25% P 3s"], [22.7, 61.6, 2, "56% F 2p, 25% P 3s"], [38.2, 105.4, 11, "88% F 2s"], [38.5, 105.1, 1, "88% F 2s"], [39.7, 90.4, 6, "75% F 2s"], [49.8, 82.0, 3, "99% Cr 3p", "DFT's"], [54.1, 83.1, 3, "99% Cr 3p", "DFT's"], [79.9, 45.0, 1, "98% Cr 3s", "DFT's"], [83.9, 45.4, 1, "98% Cr 3s", "DFT's"], [675.1, 1012.8, 18, "100% F 1s", "DFT's"]], "BEB_cross_section_Å²": {"8 eV": 0.165, "10 eV": 0.699, "12 eV": 1.28, "15 eV": 2.34, "20 eV": 5.19, "30 eV": 11.7, "50 eV": 18.6, "70 eV": 21.5, "100 eV": 22.6, "200 eV": 20.4, "500 eV": 13.3, "1000 eV": 8.43}, "its_peak": {"eV": 106, "Å²": 22.6}, "BEB_rate_coefficient_for_Maxwellian_electrons_m³_per_s": {"kT = 2 eV": 7.8e-16, "kT = 3 eV": 4.3e-15, "kT = 5 eV": 2.3e-14, "kT = 10 eV": 1.2e-13}, "agreement": "Its first level, at 6.79 eV, is 3% below ωB97M-V's vertical ionisation energy. Its peak is 25% above that on Hartree–Fock's levels, and its rate at kT = 3 eV is 53% above theirs."}, "in_ωB97M-V": {"dipole_moment_D": 1.81, "mean_polarisability_Å³": 18.4}, "atoms_in_ωB97X-D3(BJ)_Å": "Cr 0.000 0.000 0.000; F 2.224 2.432 -0.809; P 0.933 1.628 -1.229; F 1.370 1.483 -2.739; F -0.055 2.837 -1.393; F 0.194 0.383 3.474; P 0.556 0.904 2.034; F 0.077 2.378 2.248; F 2.094 1.063 2.277; F -1.989 -0.180 -2.603; P -1.060 -1.083 -1.727; F -0.102 -1.656 -2.822; F -2.025 -2.324 -1.653", "notes_on_the_results": {"doubts": ["The methods disagree on the spin of Cr(PF3)3: the singlet is lower in B2GP-PLYP-D3(BJ), by up to 0.83 eV. The relaxed Cr(PF3)3 is taken as the quintet in every method."]}, "run_times": ["ωB97X-D3(BJ) relaxations of a neutral species, with its vibrations, and its single points in four functionals and with spin–orbit coupling, and its ions at that structure, its Hartree–Fock orbitals and its dipole in small fields, in PySCF (13 atoms): 6,135 s on 16 vCPUs (AMD EPYC).", "ωB97X-D3(BJ) single points of a neutral and its cation, with the neutral's Hartree–Fock orbitals and G0W0 levels, in PySCF (13 atoms): 886 s on 16 vCPUs (AMD EPYC)."]}